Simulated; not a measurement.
{"formula": "PdAu6Zn2", "space_group": "C2/m", "property": "optical response and colour of a metal", "method": {"name": "r²SCAN", "program": "dft", "known_error": "In our tests on 21 metals, its reflectance near 633 nm missed the measured one by 4 percentage points in the median, but by 19 to 28 in copper, TiN and AuAl₂, and in an earlier test by 38 in VN."}, "notes": ["The spectrum is that of independent particles, without local fields or spin–orbit coupling. The free electrons' damping isn't calculated, but taken as 0.1 eV. The transitions between bands are smeared by 0.1 eV, and their lifetimes, which would smooth peaks and dips, are left out.", "A reflectance is a flat surface's at normal incidence, and the colour is that of its mirror reflection in daylight. They and ε are means over polarisations. The film is free-standing and has that mean ε, and the sunlight is AM1.5G. The sphere is far smaller than the wavelength, and a value for a range is a mean over photon energy.", "r²SCAN puts the filled d bands of Au too high, so any transitions from them begin too low, in a true metal by some tenths of an eV.", "The lowest plasmon is taken as the first energy at which ε₁ rises through zero with an ε₂ under 2, or under 5 if that zero is sharp."], "values": {"unscreened_plasma_energy_of_free_electrons_eV": 6.83, "least_unscreened_plasma_energy_over_polarisations_eV": 6.25, "polarisation_of_plasmon_and_onset": "in the direction in which the crystal conducts best", "lowest_plasmon_eV": null, "interband_onset_eV": null, "reflectance_percent": {"450 nm": 51, "550 nm": 68, "633 nm": 78, "650 nm": 79}, "permittivity_at_633_nm": {"ε1": -15, "ε2": 9.2}, "interband_ε2": {"0.5 eV": 84, "0.75 eV": 42, "1 eV": 28, "1.25 eV": 27, "1.5 eV": 18, "2 eV": 8.3, "3 eV": 7.8, "5 eV": 5.0}, "plasmonic_quality_−ε1/ε2_at_633_nm": 1.6, "colour_CIELAB": {"L*": 86, "a*": 2, "b*": 16, "C*": 16}, "sunlight_absorbed_by_an_opaque_piece_percent": 25, "daylight_through_a_10_nm_film_percent": 40, "width_of_hyperbolic_range_eV": 0.0, "absorption_of_a_small_sphere_in_water_um2_per_um3": {"400 to 700 nm": 26, "700 to 1350 nm": 2.5}, "mean_interband_ε2_from_800_to_2500_nm": 35}, "structure": {"cell": {"a": 12.686, "b": 3.706, "c": 6.564, "beta": 106.06}, "sites": [["Pd", "2a", 0, 0, 0], ["Au", "4i", 0.1007, 0, 0.6533], ["Au", "4i", 0.2106, 0, 0.333], ["Au", "4i", 0.3346, 0, 0.006], ["Zn", "4i", 0.4487, 0, 0.6922]], "relaxed_in": "r²SCAN", "starting_structure": "a calculated one from the Alexandria database"}, "ground_state": {"method": "r²SCAN", "program": "dft", "energy_above_hull_meV_per_atom": 21, "magnetic_order": "none"}, "notes_on_the_results": {"notes": ["The free electrons' plasma energy is 6.83 eV (7.5 nearly perpendicular to the ab plane, 6.6 along b and 6.3 at 6° from a). The plasmon is given for light polarised in the direction in which the crystal conducts best. That polarisation's ε₁ first rises through zero at 5.81 eV, but with an ε₂ of 4.5 that is too damped to count as a plasmon. With such a loss a zero counts only if its width is under a fifth of its energy, and this one's width is more than that energy. That polarisation has no plasmon up to 24 eV.", "For light polarised in the direction in which the crystal conducts best, the ε₂ of the transitions between bands is already over 1 at 0.3 eV, the lowest energy that is looked at, so no onset is given.", "At 633 nm, depending on the polarisation, the reflectance runs from 75 to 83%, a contrast of 8 points.", "The absorption of a small sphere of it in water has no strong, clear peak between 0.5 and 5 eV, but rises to 79 μm² per μm³ by 5 eV. The sphere's plasmon needs ε₁ near −3.5 and a small ε₂.", "From 5.14 eV to 5.92 eV, ε₁ is negative for one polarisation and positive for another, and that is the widest of several such stretches. But to count as hyperbolic it has to be larger in size than ε₂ in both, and no such range is 0.05 eV wide. Within that stretch it comes nearest at 5.43 eV, where ε is −0.30 + 4.6i along b and 0.32 + 5.0i at 8° from a."]}, "run_times": {"this_property": ["r²SCAN single point with independent-particle optics (9 atoms, 432 k-points, 130 bands, k·p interpolation between the k-points): 2.2 min on 4 vCPUs (AMD EPYC)."]}}